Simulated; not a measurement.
{"formula": "ZrTa", "space_group": "P4/nmm", "property": "Bader charges", "method": {"name": "r²SCAN, with Bader's analysis of the density", "program": "our DFT code", "known_error": "In our tests on over 100 crystals, our DFT code's and VASP's mean charges of an element differed by 0.01 e in the median, and by about 0.3 e at most, in perchlorates, where our DFT code's match a calculation with all the electrons."}, "notes": ["A Bader charge is not an oxidation state: in a salt it's usually smaller, and in an alloy it also counts how the atoms share the space.", "Our own script averages the atoms' charges, and gives any maximum of the density on a bond between two like atoms of a non-metal or metalloid to those atoms.", "Electrons between the atoms, as in an electride, count as an atom's unless the density has a maximum there.", "The values leave out spin–orbit coupling."], "structure": {"origin_choice": 2, "cell": {"a": 3.377, "c": 7.219}, "sites": [["Zr", "2c", 0.25, 0.25, 0.1456], ["Ta", "2c", 0.25, 0.25, 0.5994]], "relaxed_in": "r²SCAN", "starting_structure": "a calculated one from the Alexandria database"}, "values": {"mean_charges_e": {"Zr": 0.53, "Ta": -0.53}, "mean_basin_volumes_Å3": {"Zr": 19.5, "Ta": 21.6}}, "ground_state": {"method": "r²SCAN", "program": "our DFT code", "energy_above_hull_meV_per_atom": 101, "magnetic_order": "none"}, "run_times": {"this_property": ["Our DFT code, r²SCAN single point with Bader charges (4 atoms, 2,560 k-points): 24 s on 4 vCPUs (AMD EPYC)."]}}